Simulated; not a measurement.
{"reaction": "ZrCl2 → ZrCl + Cl", "what": "Loss of Cl from zirconium dichloride as a radical, in the gas", "about": "Each species is calculated as one uncharged molecule in vacuum, in its lowest form found, whatever its form in a real solid, liquid or vapour. Molecules are chosen to fill series, and some have never been made.", "series": ["Loss of Cl from MCl2 as a radical, in the gas", "Loss of X from ZrX2 as a radical, in the gas", "Loss of Cl from ZrClₙ as a radical, in the gas"], "method": {"program": "Our DFT code, in Gaussian basis sets, with all electrons and scalar relativity (X2C).", "structures": "Shapes, conformers and spins were searched with the learned potential OrbMol-v2. The lowest few of each spin were then relaxed in PBE0-D3(BJ), which also gave the harmonic vibrations. That used x2c-TZVPPall on C and H, and the energies' basis on other atoms.", "energies": "Single points on those structures, each with a search for lower electronic states, in x2c-TZVPPall (quadruple zeta from K on) with added diffuse functions, and with no counterpoise correction. Open shells are unrestricted, and so is a singlet where that lowers it. Each species has the spin that is lowest in ωB97M-V, which is the main method. ωB97M(2) is a double hybrid. Its second-order term can fail badly for a partly filled d shell, above all in the first row.", "CCSD(T)": "On restricted Hartree–Fock orbitals, in x2c-TZVPPall, plus MP2's change on going to x2c-QZVPPall with added diffuse functions. Hf to Hg instead have cc-pwCVTZ-PP and cc-pwCVQZ-PP, with core potentials. The valence is correlated, with any shells just under it, and the rest is frozen. It isn't extrapolated to a complete basis.", "ωB97M-V in PySCF": "A repeat in a second code, PySCF, on the same structures, in def2-TZVPPD, which has core potentials beyond Kr and otherwise no relativity.", "thermal_terms": "An ideal gas at 1 bar, of rigid rotors with PBE0-D3(BJ)'s unscaled harmonic vibrations. The entropy of modes under about 100 cm⁻¹ is damped by Grimme's formula. Only one conformer counts, so entropies and free energies of floppy molecules are rough. All the methods share these terms, and the spin–orbit shift.", "charges_and_bond_orders": "Intrinsic charges and spin populations come from our DFT code's own form of intrinsic atomic orbitals, and bond orders are Wiberg–Mayer indices in similar orbitals.", "spin_orbit_coupling": "Its shift is that of self-consistent two-component PBE0, in a triple-zeta basis with spin–orbit core potentials on heavy atoms. A light degenerate radical has its first-order lowering instead, and a free F, Cl or Br atom has its hydride's shift plus that lowering (an atom's from our DFT code's built-in PBE atom)."}, "check_against_measurements": "This reaction counts as unchecked, as the check had too few cases like it. On 30 measured transition metals' bond enthalpies (nearly all to F, Cl or methyl, and none of them to Zr or Hf), ωB97M-V is off by a mean of 18 kJ/mol (4.8%), and passes the marks that were set beforehand.", "check_of_the_search": "Of 139 random reactions that were searched again, with 2.5 times the effort and other random starts, 0 of 263 species and 2 of 32 saddles came out over 4 kJ/mol lower. The largest fall in a barrier was 41 kJ/mol (13%). The reaction enthalpies moved by a mean of 0.1 kJ/mol (0.04%). That leaves out 1 whose repeat hadn't ended.", "doubts": ["ZrCl has a degenerate ground state, whose spin–orbit lowering (about 7 kJ/mol to first order) is treated only roughly, and may be missed in part or wholly. Every method shares that error.", "Some of these results are doubtful; see the notes after them."], "products_less_reactants": {"enthalpy_at_298_K_kJ_per_mol": {"ωB97M-V": 521.1, "PBE0-D3(BJ)": 511.7, "r²SCAN-D4": 513.6, "ωB97M(2)": 526.7, "CCSD(T)": 526.1, "ωB97M-V in PySCF": 521.8}, "agreement": "The 6 values agree on its sign. They span 15 kJ/mol, or 3% of ωB97M-V's.", "its_parts_kJ_per_mol": {"ωB97M-V electronic energy": 524.5, "spin–orbit shift": -3.7, "PBE0-D3(BJ) zero-point energy": -2.6, "heating to 298 K": 2.9}, "PBE0-D3(BJ)_entropy_at_298_K_J_per_mol_K": 109, "ωB97M-V_Gibbs_energy_at_1_bar_kJ_per_mol": {"298 K": 489, "500 K": 465, "700 K": 441}, "D3(BJ)_dispersion's_part_of_PBE0's_value_kJ_per_mol": 3.2}, "the_broken_bond_in_PBE0-D3(BJ)": {"ligand": "Cl", "distances_Å": {"Zr–Cl": 2.345}, "bond_order": 0.99, "relaxed_force_constant_N_per_m": 213, "ligand's_intrinsic_charge_e": -0.41, "ligand's_Bader_charge_e": -0.69, "electronic_energy_to_part_the_unrelaxed_fragments_kJ_per_mol": 514, "their_relaxation_afterwards_kJ_per_mol": {"the rest": 0, "the ligand": 0}}, "ceilings_on_the_rate": {"method": "A rough ceiling, as no path was searched: the equilibrium constant, times the rate at which the two products would rejoin if every collision of hard spheres 5 Å across did so, and at most kT/h. A barrier to rejoining, a change of spin or the need to line up makes the real rate lower, perhaps by powers of ten. It's the forward rate alone, in the high-pressure limit, so a small molecule at a reactor's pressure can be far slower, and a surface far faster. The rates aren't checked against measurements, and an error of 10 kJ/mol changes one 8-fold at 300 °C. The methods share their entropies, whose error can be tenfold too, and isn't in the spread.", "200 °C": {"log10_of_the_rate_per_s": {"ωB97M-V": -41.8, "PBE0-D3(BJ)": -40.8, "r²SCAN-D4": -41.0, "ωB97M(2)": -42.4, "CCSD(T)": -42.4}, "spread_across_methods_in_powers_of_ten": 1.6, "in_ωB97M-V": {"set_by": "the products' parting", "ΔH_kJ_per_mol": 523, "log10_of_the_prefactor_of_exp(−ΔH/RT)_per_s": 15.9}}, "300 °C": {"log10_of_the_rate_per_s": {"ωB97M-V": -31.7, "PBE0-D3(BJ)": -30.9, "r²SCAN-D4": -31.1, "ωB97M(2)": -32.3, "CCSD(T)": -32.2}, "spread_across_methods_in_powers_of_ten": 1.4, "in_ωB97M-V": {"set_by": "the products' parting", "ΔH_kJ_per_mol": 523, "log10_of_the_prefactor_of_exp(−ΔH/RT)_per_s": 16.0}}, "400 °C": {"log10_of_the_rate_per_s": {"ωB97M-V": -24.7, "PBE0-D3(BJ)": -23.9, "r²SCAN-D4": -24.1, "ωB97M(2)": -25.1, "CCSD(T)": -25.0}, "spread_across_methods_in_powers_of_ten": 1.2, "in_ωB97M-V": {"set_by": "the products' parting", "ΔH_kJ_per_mol": 524, "log10_of_the_prefactor_of_exp(−ΔH/RT)_per_s": 16.0}}}, "species": [{"species": "ZrCl2", "name": "zirconium dichloride", "formula": "Cl2Zr", "spin": "triplet", "⟨S²⟩_in_ωB97M-V": 2.002, "spins_tried": ["singlet", "triplet"], "electronic_energies_of_other_low_spins_over_this_one_kJ_per_mol": {"broken-symmetry singlet (a mixture of spins, with ⟨S²⟩ = 0.86 in ωB97M-V)": {"ωB97M-V": 8.9, "PBE0-D3(BJ)": 16.4, "r²SCAN-D4": 16.2, "ωB97M(2)": 14.6}}, "starts_relaxed": {"by the learned potential": 18, "by DFT, until clearly higher": 6}, "in_PBE0-D3(BJ)": {"bonds_to_the_centre": [{"ligand": "Cl", "count": 2, "distances_Å": {"Zr–Cl": 2.345}, "bond_order": 0.99, "relaxed_force_constant_N_per_m": 213, "ligand's_intrinsic_charge_e": -0.41}], "angles_degrees": {"Cl–Zr–Cl": [142]}, "centre's_charge_e": {"intrinsic": 0.81, "Bader": 1.37}, "centre's_intrinsic_spin_population": 2.04, "dipole_moment_D": 1.77, "highest_filled_level_eV": -5.7, "orbital_gap_eV": 2.91, "zero_point_energy_kJ_per_mol": 4.9, "entropy_at_298_K_J_per_mol_K": 310, "strongest_harmonic_infrared_bands_[cm⁻¹,km/mol]": [[358, 13], [402, 134]], "atoms_Å": "Zr 0.000 0.000 0.000; Cl 2.039 1.144 -0.194; Cl -2.231 0.063 -0.720"}}, {"species": "ZrCl", "name": "zirconium monochloride", "formula": "ClZr", "spin": "quartet", "⟨S²⟩_in_ωB97M-V": 3.753, "spins_tried": ["doublet", "quartet"], "electronic_energies_of_other_low_spins_over_this_one_kJ_per_mol": {"broken-symmetry doublet (a mixture of spins, with ⟨S²⟩ = 0.90 in ωB97M-V)": {"ωB97M-V": 0.8, "PBE0-D3(BJ)": 20.9, "r²SCAN-D4": 21.0, "ωB97M(2)": 3.9}}, "starts_relaxed": {"by the learned potential": 18, "by DFT, until clearly higher": 2}, "in_PBE0-D3(BJ)": {"bonds_to_the_centre": [{"ligand": "Cl", "count": 1, "distances_Å": {"Zr–Cl": 2.345}, "bond_order": 1.06, "relaxed_force_constant_N_per_m": 207, "ligand's_intrinsic_charge_e": -0.41}], "centre's_charge_e": {"intrinsic": 0.41, "Bader": 0.69}, "centre's_intrinsic_spin_population": 3.01, "dipole_moment_D": 3.74, "highest_filled_level_eV": -4.86, "orbital_gap_eV": 2.96, "zero_point_energy_kJ_per_mol": 2.2, "entropy_at_298_K_J_per_mol_K": 254, "strongest_harmonic_infrared_bands_[cm⁻¹,km/mol]": [[370, 43]], "atoms_Å": "Zr 0.000 0.000 0.000; Cl -2.312 -0.002 -0.393"}}, {"species": "Cl", "name": "chlorine atom", "formula": "Cl", "smiles": "[Cl]", "spin": "doublet", "⟨S²⟩_in_ωB97M-V": 0.752}], "notes_on_the_results": {"doubts": ["In ωB97M-V the broken-symmetry singlet (a mixture of spins, with ⟨S²⟩ = 0.86 in ωB97M-V) of ZrCl2 is only 9 kJ/mol higher, which is too little to be sure of its spin.", "In ωB97M-V the broken-symmetry doublet (a mixture of spins, with ⟨S²⟩ = 0.90 in ωB97M-V) of ZrCl is only 1 kJ/mol higher, which is too little to be sure of its spin."]}, "run_times": ["search over shapes, conformers and spins, with the learned potential OrbMol-v2, 2 runs (2 to 3 atoms): 11 to 12 s each on 4 vCPUs (AMD EPYC).", "PBE0-D3(BJ) relaxations and vibrations, in our DFT code, 3 runs (1 to 3 atoms): 5 to 669 s each on 4 vCPUs (AMD EPYC, Intel Xeon).", "single points in four functionals, with PBE0's charges and bond orders, in our DFT code, 5 runs (1 to 3 atoms): 7 to 197 s each on 4 vCPUs (AMD EPYC, Intel Xeon).", "PBE0 single points without and with spin–orbit coupling, in our DFT code, 3 runs (2 to 3 atoms): 3 to 56 s each on 4 vCPUs (AMD EPYC).", "CCSD(T) in a triple-zeta basis, and MP2 in a quadruple-zeta one, in our DFT code (3 atoms): 74 s on 8 vCPUs (AMD EPYC).", "CCSD(T) in a triple-zeta basis, and MP2 in a quadruple-zeta one, in our DFT code, 2 runs (1 to 2 atoms): 4 to 127 s each on 4 vCPUs (AMD EPYC).", "PBE0-D3(BJ) single points of the two unrelaxed fragments, in our DFT code (2 atoms): 13 s on 4 vCPUs (AMD EPYC)."]}